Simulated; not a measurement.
{"formula": "CuAlO2", "space_group": "R-3m", "property": "point defect", "of": {"defect": "Mn on Cu's site"}, "method": {"name": "HSE06 supercell at one k-point, with the atoms held where r²SCAN left them after a search in PBEsol, and corrected for its size", "program": "VASP 6.6.1, with our DFT code for the band gap and the permittivities, and pydefect 0.10.1 for the correction", "known_error": "Twelve levels of V to Ni in five semiconductors, none an oxide or halide, lay 0.2 eV too near the valence band on average and up to 0.75."}, "notes": ["Charges from +4 to −2 were calculated, in a supercell of 80 atoms whose images lie 9.9 Å apart. There, at one mean-value k-point, away from Γ, VASP relaxed 30 defect structures with PBEsol, and then, with r²SCAN, the best at each charge that the defect held. A relaxation stops, often at its first step in the second functional, once it is predicted to gain under 4 meV more in the first or 8 meV in the second, and that gain is counted. One that runs out of steps may have up to 50 meV left. The size correction (after Kumagai and Oba) uses a static permittivity of 6.7 to 10.2 by axis.", "Where Mn has a partly filled d or f shell, its levels are less sure, since its structures and spins are r²SCAN's, and a hybrid too can misplace such a shell.", "Only the nearest neighbours are listed, so longer bonds may be left out.", "The remaining notes are on the crystal's structure and ground state.", "r²SCAN puts Cu's and Ag's filled d levels too high, so such a compound's gap is typically 0.8 to 1.5 eV too narrow, and can close."], "caution": "Some of these results are doubtful; see the notes after them.", "values": {"host_band_gap_eV": 3.48, "stable_charges": [1, 0], "transition_levels": [{"charges": "+1/0", "above_valence_band_eV": 1.91, "below_conduction_band_eV": 1.57}]}, "structure": {"cell": {"a": 2.845, "c": 16.943}, "sites": [["Cu", "3a", 0, 0, 0], ["Al", "3b", 0, 0, 0.5], ["O", "6c", 0, 0, 0.1098]], "relaxed_in": "r²SCAN", "starting_structure": "a calculated one from the Materials Project"}, "ground_state": {"method": "r²SCAN", "program": "our DFT code", "energy_above_hull_meV_per_atom": 0, "magnetic_order": "none"}, "notes_on_the_results": {"notes": ["VASP then ran HSE06 on three of the defect's structures and on the perfect cell, with the atoms held. Those are the states that were stable in r²SCAN or might become so, and the hybrid hasn't tested any other charge. The valence-band top is the perfect cell's highest level, moved by r²SCAN's step from its k-point to the true top, and the gap of 3.5 eV is HSE06's by our DFT code.", "As the Fermi level rises through the gap, the defect's charge goes from +1 to 0. (+1/0) lies 1.91 eV above the valence-band top and 1.57 eV below the conduction-band bottom. No negative state was found to be stable in the gap (though −1 misses by under 0.01 eV).", "Counting from the valence-band top, the study from r²SCAN's energies, in the same gap, has (+1/0) at 1.99 eV; (0/−1) at 3.23 eV.", "At a charge of +1, with five unpaired electrons and 90% of the atoms' spin on one Mn, it has 2 O at 1.89 Å, where Cu had 2 O at 1.86 Å. At a charge of 0, with four unpaired electrons and 98% of the atoms' spin on one Mn, it has 2 O at 1.89 Å, where Cu had 2 O at 1.86 Å.", "HSE06 often makes so wide a gap too narrow, by a few tenths of an eV or, in the widest, by over 2 eV, so levels may lie further from one edge or both than is given, and one just inside the true gap may be missed."]}, "run_times": {"this_property": ["Our DFT code, r²SCAN single point (4 atoms, 256 k-points): 4 s on 4 vCPUs (Intel Xeon).", "Our DFT code, HSE06 single point with band energies (4 atoms, 256 k-points, bands at 5 k-points): 23 s on 16 vCPUs (AMD EPYC).", "Our DFT code, r²SCAN single point with band energies (4 atoms, 500 k-points, bands at 4 k-points): 5 s on 4 vCPUs (AMD EPYC).", "Our DFT code, r²SCAN DFPT Γ-point phonons, permittivity and Born charges with their ground state (4 atoms, 400 k-points, further k-points of its own for the field's response): 13 s on 4 vCPUs (AMD EPYC).", "pydefect, finite-size charge corrections, 32 runs: 2 to 4 s each on 4 vCPUs, summing to 69 s.", "Its runs, timed or not, include those on the perfect crystal, and the semilocal search for the defect's structures."]}}